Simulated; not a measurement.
{"formula": "CH4Co2O7P2", "space_group": "C2/c", "property": "relaxed structure and formation energy", "method": {"name": "r²SCAN+rVV10", "program": "dft", "known_error": "On molecular and organic crystals with hydrogen in our tests, none with a Hubbard U, it put 14 formation energies 0.1 eV per atom below their measured enthalpies, and made volumes 5% too small, on average. Its competing phases and elements may have used any of our builds. Put on one zero, their energies agreed within 0.13 meV per atom in nine of ten, but about one magnetic run in fifty ended in another state."}, "notes": ["The hull is built from a list of measured and predicted phases of these elements, in the same method. Most of those were relaxed by a learned potential and then loosely by DFT, which in a few left the potential's cell as it was.", "In our tests the cohesive energies of 22 transition metals missed by 0.4 eV per atom on average, and a compound carries its elements' errors in proportion.", "The formation energy leaves out zero-point energy, which matters with so much hydrogen.", "The groups are judged by their atoms' distances, and leave out bonds to metals.", "A label such as Co1 counts that element's sites, in the structure's order.", "Our list of phases has no other structure of this formula, so none was compared.", "Its gap is called direct or indirect in the zone of the magnetic cell, which is twice as large as the crystal's primitive cell and folds its bands.", "Without a U, the gap in r²SCAN+rVV10 of a compound with moments on an open d shell can be several times too narrow.", "r²SCAN+rVV10 can choose the wrong magnetic order, or give one to a crystal that really has none."], "values": {"formation_energy_eV_per_atom": -1.438, "energy_above_hull_meV_per_atom": 37, "cohesive_energy_eV_per_atom": 4.82, "band_gap_eV": 1.55, "gap_is_direct": true, "least_direct_gap_eV": 1.55, "density_g_per_cm3": 3.14, "volume_Å3_per_atom": 10.19, "magnetic_order": "antiferromagnetic", "kind_of_order_is_decided_in_this_method": true, "net_moment_μB_per_formula_unit": 0.0, "covalent_groups_of_non_metals_per_formula_unit": {"H2O": 1, "CH2O6P2": 1}, "dimensions_of_bonding": 3, "is_polar": false, "nearest_neighbours_Å": {"H–O": 0.98, "H–C": 1.09, "P–O": 1.52, "Co–O": 1.96}, "neighbours": {"Co1 and Co3": "6 O at 2.02 to 2.17 Å [CoO₆ octahedron, angles 75 to 102°]", "Co2": "4 O (2 at 1.96 and 2 at 1.98 Å) [CoO₄ tetrahedron, angles 98 to 121°]", "H1 and H4": "1 O at 0.98 to 0.99 Å, facing 1 O at 1.63 to 1.71 Å (O–H···O 168 to 174°)", "H2 and H3": "1 C at 1.09 Å", "C": "2 H at 1.09 Å (108° apart) and 2 P at 1.80 and 1.82 Å (P–C–P 116°)", "P1 and P2": "3 O at 1.52 to 1.55 Å and 1 C at 1.80 to 1.82 Å", "O1 and O5": "1 P at 1.53 Å and 1 Co at 1.96 to 2.07 Å (P–O–Co 129 to 130°)", "O2, O4, O6 and O7": "1 P at 1.52 to 1.55 Å and 2 Co at 1.98 to 2.17 Å", "O3": "2 H at 0.98 and 0.99 Å (107° apart) and 1 Co at 2.02 Å"}, "shortest_distances_of_other_pairs_Å": {"Co–Co": 3.21}, "lowest_mixture_of_other_formulas": [{"formula": "Co2P2O7", "space_group": "P2_1/c", "share_of_atoms": 0.688, "formation_energy_eV_per_atom": -2.029, "structure_is_from": "the Materials Project"}, {"formula": "CH4", "space_group": "I-43m", "share_of_atoms": 0.312, "formation_energy_eV_per_atom": -0.258, "structure_is_from": "the Materials Project"}], "energy_above_that_mixture_meV_per_atom": 37}, "measured": ["Measured at an unlisted temperature: a = 18.820 Å, b = 8.246 Å, c = 8.916 Å and β = 106.68° (Distler et al., Journal of the Chemical Society Dalton Transactions, 1999; COD 7027220). The relaxed volume is 1.6% smaller. In the measured cell, the relaxed fractional coordinates put every atom but H within 0.04 Å of its measured place, and every H within 0.31 Å. A measured place of H is often rough, above all where it was found with X-rays, which hardly see H and put it too near the atom that it is bonded to.", "Measured: volume 10.36 Å³/atom (293 K, diffraction)."], "structure": {"cell": {"a": 18.742, "b": 8.201, "c": 8.863, "beta": 106.86}, "sites": [["Co", "4c", 0.25, 0.25, 0], ["Co", "4e", 0, 0.5263, 0.25], ["Co", "8f", 0.1844, 0.3876, 0.4339], ["H", "8f", 0.0672, 0.3031, 0.5415], ["H", "8f", 0.0616, 0.0739, 0.1771], ["H", "8f", 0.0926, 0.0402, 0.0089], ["H", "8f", 0.1438, 0.2309, 0.6489], ["C", "8f", 0.1037, 0.1081, 0.1194], ["P", "8f", 0.0931, 0.3222, 0.0749], ["P", "8f", 0.1946, 0.0438, 0.243], ["O", "8f", 0.0199, 0.3439, 0.9429], ["O", "8f", 0.0883, 0.4085, 0.2278], ["O", "8f", 0.1177, 0.272, 0.5414], ["O", "8f", 0.1592, 0.3825, 0.0235], ["O", "8f", 0.1843, 0.1248, 0.8065], ["O", "8f", 0.2217, 0.1708, 0.3731], ["O", "8f", 0.2467, 0.0427, 0.1377]], "relaxed_in": "r²SCAN+rVV10", "before_relaxation": {"source": "a measured one from the Crystallography Open Database", "space_group": "C2/c", "cell": {"a": 18.82, "b": 8.246, "c": 8.916, "beta": 106.68}, "sites": [["Co", "4c", 0.25, 0.25, 0], ["Co", "4e", 0, 0.5274, 0.25], ["Co", "8f", 0.1853, 0.3881, 0.4343], ["H", "8f", 0.0647, 0.2711, 0.5231], ["H", "8f", 0.0686, 0.0796, 0.2007], ["H", "8f", 0.0986, 0.0451, 0.0372], ["H", "8f", 0.1382, 0.2236, 0.6522], ["C", "8f", 0.104, 0.1099, 0.12], ["P", "8f", 0.0939, 0.3226, 0.0758], ["P", "8f", 0.1944, 0.0446, 0.243], ["O", "8f", 0.0217, 0.3443, 0.9433], ["O", "8f", 0.088, 0.4058, 0.2282], ["O", "8f", 0.1168, 0.2748, 0.5404], ["O", "8f", 0.1598, 0.3827, 0.0262], ["O", "8f", 0.1837, 0.122, 0.8043], ["O", "8f", 0.2209, 0.1703, 0.3717], ["O", "8f", 0.2464, 0.0447, 0.1376]]}}, "notes_on_the_results": {"notes": ["DFT reaches this structure both by itself and after a learned potential has taken the relaxation's first steps. No distortion of lower symmetry was looked for, except any that an order of spins or orbitals brings, so the crystal may be unstable against one.", "Through its 6 O, Co1 shares edges with 2 Co, and corners with 6 P. Through its 4 O, Co2 shares corners with 2 Co (Co–O–Co 118°) and 4 P. Through its 6 O, Co3 shares edges with 2 Co, and corners with 1 Co (Co–O–Co 118°) and 5 P. Through its 1 C and 3 O, each P shares corners with 5 Co and 1 P (P–C–P 116°).", "The formation energy is relative to ferromagnetic fcc Co (lower in r²SCAN+rVV10 than its usual form), H₂ molecules, graphite, black P (measured enthalpies usually start from red P or else from white P, which lies higher) and O₂ molecules.", "The relaxed crystal is itself among the listed phases, and the Materials Project or the COD lists a sample in its space group."]}, "run_times": {"relaxation_and_ground_state": ["The learned potential PET-OMat, first guess at the structure, which DFT may not use (64 atoms): 33 s on 4 vCPUs (AMD EPYC).", "r²SCAN+rVV10 single point, 62 runs: from 7 s (64 atoms, 12 k-points, light settings) to 2.8 min (64 atoms, 64 k-points, spin-polarised) on 16 vCPUs (AMD EPYC), summing to 36 min.", "r²SCAN+rVV10 relaxation, 2 runs (64 atoms, spin-polarised): 46 s (16 k-points, 8 steps) and 46 s (12 k-points, 7 steps) on 16 vCPUs (AMD EPYC).", "r²SCAN+rVV10 single point with band energies, 2 runs (128 atoms, 32 k-points, spin-polarised): 3.2 min (bands at 42 k-points) and 3.7 min (bands at 64 k-points) on 16 vCPUs (AMD EPYC).", "Together these used 12 vCPU-hours."]}}